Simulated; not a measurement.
{"formula": "Sc12Ni6Zn", "space_group": "Im-3", "property": "magnetic ground state among collinear orders", "method": {"name": "r²SCAN", "program": "dft", "known_error": "On metals with no moment on V to Ni or in an f shell in our tests, it told rightly whether a magnet has a net moment or is an antiferromagnet in 4 of 7, gave moments to 7 of 18 that have no magnetic order, and made weak magnets' moments several times too large. Its competing phases and elements may have used any of our builds. Put on one zero, their energies agreed within 0.13 meV per atom in nine of ten, but about one magnetic run in fifty ended in another state."}, "notes": ["The moments are spins alone, and a site's is that within a sphere whose radius is about 0.4 of its atom's shortest bond."], "caution": "Some of these results are doubtful; see the notes after them.", "values": {"magnetic_order": "ferromagnetic", "kind_of_order_is_decided_in_this_method": false, "net_moment_μB_per_formula_unit": 2.55, "magnetisation_T": 0.083, "site_moments_μB": {"Sc": 0.07, "Ni": 0.05}, "spin_polarisation_at_fermi_level_percent": -27, "list_of_orders": [{"order": "parallel spins", "energy_meV_per_magnetic_atom": 0}, {"order": "no moments", "energy_meV_per_magnetic_atom": 3.4}]}, "structure": {"cell": {"a": 8.952}, "sites": [["Sc", "24g", 0, 0.1874, 0.295], ["Ni", "12e", 0.1301, 0, 0.5], ["Zn", "2a", 0, 0, 0]], "relaxed_in": "r²SCAN", "starting_structure": "a calculated one from the Alexandria database"}, "ground_state": {"method": "r²SCAN", "program": "dft", "energy_above_hull_meV_per_atom": 37}, "notes_on_the_results": {"notes": ["By their coarse meshes of k-points, the list's energies can be several meV off.", "The polarisation is averaged over about 0.1 eV, and is negative since it favours the minority spin.", "The magnetic order is undecided, since the lowest states are too close to rank with confidence. One of them has no moments, and the values are for another. DFT often gives a metal weak moments that the real one lacks, so this one's may not be real.", "No state is clearly lower than this one, of those found from eight collinear starts. The list's distances and energies, per Sc or Ni atom, are from rougher runs with fewer k-points, on the structure relaxed from parallel spins. With the full k-points, and relaxed only where that promised a gain, the best other state lies 3.4 meV per Sc or Ni atom higher. One rougher run, whose opposed spins are slight within the atomic spheres, ended 1.8 meV per Sc or Ni atom above parallel spins, and isn't counted among the other states."]}}